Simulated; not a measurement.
{"formula": "Y6ZnSe2S3", "space_group": "C2/m", "property": "band gap", "method": {"name": "HSE06, without phonons or spin–orbit coupling", "program": "dft", "known_error": "In our tests HSE06 closed several narrow gaps, of up to 0.3 eV, and an optical one of 0.75 eV. A zero can also be false where the real crystal has a lower symmetry."}, "notes": ["The calculation keeps the crystal's symmetry, so it could miss a gap that needs orbitals or charges to order, or atoms to pair."], "structure": {"cell": {"a": 6.967, "b": 12.057, "c": 6.912, "beta": 109.64}, "sites": [["Y", "4i", 0.2379, 0, 0.7434], ["Y", "8j", 0.2467, 0.1618, 0.2551], ["Zn", "2a", 0, 0, 0], ["Se", "4g", 0, 0.3342, 0], ["S", "2d", 0, 0.5, 0.5], ["S", "4h", 0, 0.1714, 0.5]], "relaxed_in": "r²SCAN", "starting_structure": "a calculated one from the Alexandria database"}, "values": {"band_gap_eV": 0.0}, "ground_state": {"method": "r²SCAN", "program": "dft", "energy_above_hull_meV_per_atom": 10, "band_gap_eV": 0.0, "magnetic_order": "none"}, "run_times": {"this_property": ["HSE06 single point with band energies (12 atoms, 4×4×4 k-mesh, bands at 10 k-points): 35 s on 16 vCPUs (AMD EPYC)."]}}